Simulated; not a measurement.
{"formula": "SrMg2Zn4", "space_group": "I4/mmm", "property": "relaxed structure and formation energy", "method": {"name": "r²SCAN", "program": "dft", "known_error": "On alloys and other crystals with few anions or none in our tests, it missed measured formation enthalpies by 0.05 eV per atom and volumes by 1.5% on average. Its competing phases and elements may have used one too. Put on one zero, their energies agreed within 0.13 meV per atom in nine of ten, but about one magnetic run in fifty ended in another state."}, "notes": ["A learned potential took the relaxation's first steps, and DFT finished it. No distortion of lower symmetry was looked for, except any that an order of spins or orbitals brings, so the crystal may be unstable against one.", "The hull is built from a list of measured and predicted phases of these elements, in the same method. Most of those were relaxed by a learned potential and then loosely by DFT, which in a few left the potential's cell as it was.", "The states at the Fermi level are averaged over about 0.1 eV.", "Our list of phases has no other structure of this formula, so none was compared."], "structure": {"cell": {"a": 6.975, "c": 5.714}, "sites": [["Sr", "2a", 0, 0, 0], ["Mg", "4d", 0, 0.5, 0.25], ["Zn", "8h", 0.3183, 0.3183, 0]], "relaxed_in": "r²SCAN", "before_relaxation": {"source": "a calculated one from the Open Quantum Materials Database", "space_group": "I4/mmm", "cell": {"a": 7.012, "c": 5.73}, "sites": [["Sr", "2a", 0, 0, 0], ["Mg", "4d", 0, 0.5, 0.25], ["Zn", "8h", 0.3168, 0.3168, 0]]}}, "values": {"formation_energy_eV_per_atom": -0.197, "energy_above_hull_meV_per_atom": 4, "cohesive_energy_eV_per_atom": 1.78, "band_gap_eV": 0.0, "states_at_fermi_level_per_eV_per_atom": 0.23, "unenhanced_sommerfeld_coefficient_mJ_per_K2_per_mol_of_atoms": 0.54, "density_g_per_cm3": 4.75, "volume_Å3_per_atom": 19.86, "magnetic_order": "none", "dimensions_of_bonding": 3, "is_polar": false, "nearest_neighbours_Å": {"Zn–Zn": 2.53, "Mg–Mg": 2.86, "Sr–Zn": 3.14}, "neighbours": {"Sr": "12 Zn (4 at 3.14 and 8 at 3.37 Å)", "Mg": "2 Mg at 2.86 Å and 8 Zn at 2.93 Å", "Zn": "4 Zn (2 at 2.53 and 2 at 3.16 Å, the nearest two 90° apart), 4 Mg at 2.93 Å and 3 Sr (1 at 3.14 and 2 at 3.37 Å)"}, "shortest_distances_of_other_pairs_Å": {"Sr–Mg": 3.77}, "lowest_mixture_of_other_formulas": [{"formula": "SrMgZn5", "space_group": "Pnma", "share_of_atoms": 0.724, "formation_energy_eV_per_atom": -0.232, "structure_is_by_analogy": true}, {"formula": "SrMg9Zn2", "space_group": "I4_1/amd", "share_of_atoms": 0.177, "formation_energy_eV_per_atom": -0.096, "structure_is_from": "Alexandria"}, {"formula": "SrMg2Zn", "space_group": "Cmcm", "share_of_atoms": 0.099, "formation_energy_eV_per_atom": -0.156, "structure_is_from": "Alexandria"}], "energy_above_that_mixture_meV_per_atom": 4}, "notes_on_the_results": {"notes": ["The formation energy is relative to fcc Sr (ferromagnetic in r²SCAN, unlike the real metal; the moments lower it by about 8 meV per atom), hcp Mg and hcp Zn.", "The relaxed crystal is itself among the listed phases, one from OQMD.", "No lower state came from starting with parallel spins."]}, "run_times": {"relaxation_and_ground_state": ["The learned potential PET-MAD, first guess at the structure, which DFT may not use (7 atoms): 10 s on 4 vCPUs (AMD EPYC).", "r²SCAN single point, 5 runs (7 atoms): from 9 s (6×6×6 k-mesh, spin-polarised, light settings) to 15 s (4×4×4 k-mesh, spin-polarised) on 4 vCPUs (AMD EPYC), summing to 55 s.", "r²SCAN relaxation (7 atoms, 256 k-points, 4 steps): 15 s on 4 vCPUs (AMD EPYC).", "r²SCAN relaxation (7 atoms, 9×9×9 k-mesh, 4 steps): 9 s on 16 vCPUs (AMD EPYC).", "r²SCAN single point with band energies (7 atoms, 7×7×7 k-mesh, bands at 150 k-points): 19 s on 4 vCPUs (AMD EPYC).", "Together these used 9.0 vCPU-minutes."]}}